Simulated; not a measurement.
{"formula": "Y4RuRh", "space_group": "I4_1/amd", "property": "plasma frequency and Fermi velocity", "method": {"name": "r²SCAN", "program": "The DFT code and BoltzTraP2 26.3.1", "known_error": "In our tests on 28 metals, its plasma frequencies missed the measured ones by 13% in the median and were mostly too high, most of all in the magnets Fe and FeSn, at 1.7 and 2.6 times the measured."}, "notes": ["BoltzTraP2 interpolated the bands from 3520 irreducible k-points. The sums over the Fermi surface are at 300 K, without spin–orbit coupling. The plasma frequency is Drude's, unscreened. All electrons are taken to have one mean free path λ, which isn't calculated. Correlations that make electrons heavier are left out."], "values": {"plasma_frequency_eV": 3.6, "rms_fermi_velocity_1e5_m_per_s": 4.59, "resistivity_times_mean_free_path_1e-16_ohm_m2": 18.2, "lowest_plasma_frequency_eV": 3.53, "highest_plasma_frequency_eV": 3.75, "resistivity_times_mean_free_path_along_best_axis_1e-16_ohm_m2": 17.3, "resistivity_times_mean_free_path_along_worst_axis_1e-16_ohm_m2": 18.7}, "structure": {"origin_choice": 2, "cell": {"a": 6.767, "c": 13.531}, "sites": [["Y", "16f", 0.247, 0, 0], ["Ru", "4a", 0, 0.75, 0.125], ["Rh", "4b", 0, 0.25, 0.375]], "relaxed_in": "r²SCAN", "starting_structure": "a calculated one from the Alexandria database"}, "ground_state": {"method": "r²SCAN", "program": "dft", "energy_above_hull_meV_per_atom": 93, "magnetic_order": "none"}, "notes_on_the_results": {"notes": ["The plasma frequency is 3.53 eV in the ab plane and 3.75 along c, with a root mean square of 3.60. On their own k-mesh, these sums have 0.61 states per eV and atom at the Fermi level.", "The resistivity times λ is 18.7 × 10⁻¹⁶ Ω m² in the ab plane and 17.3 along c, with a harmonic mean of 18.2."]}, "run_times": {"this_property": ["r²SCAN single point with band energies (12 atoms, 147 k-points, bands at 30 k-points): 19 s on 4 vCPUs (Intel Xeon).", "r²SCAN single point with band energies, 13 runs (12 atoms, 147 k-points): from 11 s (bands at 84 k-points) to 63 s (bands at 1,173 k-points) on 16 vCPUs, summing to 8.3 min.", "BoltzTraP2, band interpolation and Boltzmann transport, 5 runs (12 atoms): from 3 s (7 bands, 30 irreducible k-points) to 15 s (8 bands, 1,221 irreducible k-points) on 4 vCPUs (AMD EPYC), summing to 36 s.", "BoltzTraP2, band interpolation and Boltzmann transport (12 atoms, 8 bands, 3,520 irreducible k-points): 68 s on 32 vCPUs (AMD EPYC).", "Together these used 2.9 vCPU-hours."]}}